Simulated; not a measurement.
{"formula": "Sc4RuPt3", "space_group": "P4/mmm", "property": "surface energy and work function", "of": {"face": "(0 0 1)", "termination": "half a plane of Pt, with Sc at 1.63 Å, Pt at 3.24 Å, Sc at 4.91 Å and Ru at 6.44 Å beneath it as cut"}, "method": {"name": "r²SCAN on a slab", "program": "dft", "known_error": "In our r²SCAN tests, work functions were 0.2 eV too low on average and up to 0.7 (37 faces of 16 crystals), and five elements' mean surface energies within 21% of measurement; compounds' are untested."}, "notes": ["The surface stress is rough: in our test on one face of a metal, it went from 0.8 to 1.9 N/m with the mesh and the thickness.", "The cut leaves half of one plane on each side, and a face that ends in a whole plane can have very different values.", "The slab is bare and stoichiometric. A learned potential (PET-OMat) chose its cut and starting positions, from which r²SCAN relaxed it. A reconstruction may have been missed, and no other thickness was tried.", "The values leave out spin–orbit coupling."], "structure": {"cell": {"a": 3.278, "c": 12.878}, "sites": [["Sc", "2g", 0, 0, 0.1186], ["Sc", "2g", 0, 0, 0.3731], ["Ru", "1c", 0.5, 0.5, 0], ["Pt", "1d", 0.5, 0.5, 0.5], ["Pt", "2h", 0.5, 0.5, 0.2486]], "relaxed_in": "r²SCAN", "starting_structure": "a calculated one from the Alexandria database", "slab": {"atoms": 16, "thickness_A": 12.9, "surface_cell": {"a": 4.64, "b": 4.64, "gamma": 90.0}}}, "values": {"surface_energy_J_per_m2": 1.79, "work_function_eV": 4.46, "tensile_surface_stress_averaged_over_directions_N_per_m": 1.8, "outer_atoms_move_out_from_slab_middle_A": {"Pt": -0.25}}, "ground_state": {"method": "r²SCAN", "program": "dft", "energy_above_hull_meV_per_atom": 16, "magnetic_order": "none"}, "notes_on_the_results": {"notes": ["The cut breaks 37.2 Sc–Pt (2.84 Å), 27.9 Pt–Pt (3.24 to 3.28 Å) and 9.3 Sc–Sc (3.27 Å) bonds per nm², for the two new faces together.", "Another cut of this face gives 1.8 J/m², as the mean of its two sides."]}, "run_times": {"this_property": ["The learned potential PET-OMat, first guess at the structure, which DFT may not use (8 atoms): 8 s on 4 vCPUs (AMD EPYC).", "The learned potential PET-OMat, screening and relaxations of candidate slabs, 3 runs (at most 112 atoms): from 24 s (1 face) to 3.7 min (15 faces) on 16 vCPUs, summing to 4.6 min.", "r²SCAN relaxation in a fixed cell, 4 runs (cell with vacuum): from 24 s (16 atoms, 64 k-points, 4 steps) to 96 s (40 atoms, 22 k-points, 5 steps) on 16 vCPUs (Intel Xeon), summing to 4.8 min.", "r²SCAN relaxation in a fixed cell (8 atoms, 121 k-points, cell with vacuum, 4 steps): 27 s on 4 vCPUs (Intel Xeon).", "r²SCAN single point, 5 runs: from 29 s (16 atoms, 864 k-points) to 91 s (32 atoms, 85 k-points, cell with vacuum) on 16 vCPUs (Intel Xeon), summing to 5.8 min.", "r²SCAN single point, 4 runs: from 58 s (16 atoms, 144 k-points, cell with vacuum) to 3.4 min (8 atoms, 1,700 k-points) on 4 vCPUs (Intel Xeon), summing to 9.0 min.", "Together these used 4.7 vCPU-hours.", "These runs were for 5 cuts of its faces together."]}}